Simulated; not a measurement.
{"formula": "YPdBC", "space_group": "P4/nmm", "property": "optical response and colour of a metal", "method": {"name": "r²SCAN", "program": "dft", "known_error": "In our tests on 21 metals, its reflectance near 633 nm missed the measured one by 4 percentage points in the median, but by 19 to 28 in copper, TiN and AuAl₂, and in an earlier test by 38 in VN."}, "notes": ["The spectrum is that of independent particles, without local fields or spin–orbit coupling. The free electrons' damping isn't calculated, but taken as 0.1 eV. The transitions between bands are smeared by 0.1 eV, and their lifetimes, which would smooth peaks and dips, are left out.", "A reflectance is a flat surface's at normal incidence, and the colour is that of its mirror reflection in daylight. They and ε are means over polarisations. The film is free-standing and has that mean ε, and the sunlight is AM1.5G. The sphere is far smaller than the wavelength, and a value for a range is a mean over photon energy. The dip is the lowest clear local minimum from 390 to 750 nm, and its place is only rough.", "The lowest plasmon is taken as the first energy at which ε₁ rises through zero with an ε₂ under 2, or under 5 if that zero is sharp. The strongest peak of energy loss can lie far higher. Over 8 eV ε₁ often grazes zero, so the plasmon can be many eV wide, and another zero could have counted. Its energy hasn't been tested against measurement."], "values": {"unscreened_plasma_energy_of_free_electrons_eV": 3.97, "polarisation_of_plasmon_and_onset": "none, as they are those of the mean ε", "lowest_plasmon_eV": 13.57, "interband_onset_eV": null, "reflectance_percent": {"450 nm": 42, "550 nm": 41, "633 nm": 39, "650 nm": 39}, "permittivity_at_633_nm": {"ε1": 7.7, "ε2": 14}, "dip_in_reflectance": {"wavelength_nm": 670, "reflectance_percent": 39}, "interband_ε2": {"0.5 eV": 6.7, "0.75 eV": 7.5, "1 eV": 9.8, "1.25 eV": 13, "1.5 eV": 12, "2 eV": 14, "3 eV": 12, "5 eV": 5.6}, "colour_CIELAB": {"L*": 70, "a*": -1, "b*": -2, "C*": 3}, "sunlight_absorbed_by_an_opaque_piece_percent": 55, "daylight_through_a_10_nm_film_percent": 30, "width_of_hyperbolic_range_eV": 0.0, "absorption_of_a_small_sphere_in_water_um2_per_um3": {"400 to 700 nm": 13, "700 to 1350 nm": 8.7}, "mean_interband_ε2_from_800_to_2500_nm": 9.8}, "structure": {"origin_choice": 2, "cell": {"a": 3.74, "c": 7.767}, "sites": [["Y", "2c", 0.25, 0.25, 0.3409], ["Pd", "2a", 0.75, 0.25, 0], ["B", "2c", 0.25, 0.25, 0.8384], ["C", "2c", 0.25, 0.25, 0.6493]], "relaxed_in": "r²SCAN", "starting_structure": "a calculated one from the Alexandria database"}, "ground_state": {"method": "r²SCAN", "program": "dft", "energy_above_hull_meV_per_atom": 52, "magnetic_order": "none"}, "notes_on_the_results": {"notes": ["The free electrons' plasma energy is 3.97 eV (3.9 across c and 4.0 along c). The mean ε₁ first rises through zero at 0.92 eV, but with an ε₂ of 11 that is too damped to count as a plasmon. The lowest zero that is sharp, or has little loss, is the plasmon at 13.57 eV.", "Up to 8 eV, the mean ε₂ of the transitions between bands has a local peak of 15 at 2.3 eV. It is already over 1 at 0.3 eV, the lowest energy that is looked at, so no onset is given. A clear window, in which it stays under 1 just above the plasmon, is looked for only where the plasmon lies under 5 eV.", "At 633 nm, by axis, ε is 4.6 + 7.9i across c and 14 + 26i along c. Depending on the polarisation, it reflects 32% across c and 53% along c, a contrast of 21 points.", "Between 0.5 and 5 eV, a small sphere of it in water absorbs with its most prominent peak at 0.76 eV, where its cross-section for each volume is 7.2 μm² per μm³ and ε is −2.2 + 6.2i for the polarisation that absorbs most. By 5 eV that cross-section has risen further, to 61. The sphere's plasmon needs ε₁ near −3.5 and a small ε₂.", "From 2.42 eV to 5.03 eV, ε₁ is negative for one polarisation and positive for another, and that is the widest of several such stretches. But to count as hyperbolic it has to be larger in size than ε₂ in both, and no such range is 0.05 eV wide. Within that stretch it comes nearest at 3.36 eV, where ε is 4.2 + 9.8i across c and −5.7 + 13i along c."]}, "run_times": {"this_property": ["r²SCAN single point with independent-particle optics (8 atoms, 512 k-points, 93 bands, k·p interpolation between the k-points): 97 s on 4 vCPUs (AMD EPYC)."]}}